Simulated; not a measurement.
{"formula": "Sr2Ir2Ga2B", "space_group": "C2/m", "property": "relaxed structure and formation energy", "method": {"name": "r²SCAN", "program": "our DFT code", "known_error": "On alloys and other crystals with few anions or none in our tests, it missed measured formation enthalpies by 0.05 eV per atom and volumes by 1.5% on average. Its competing phases and elements may have used any of our builds. Put on one zero, their energies agreed within 0.13 meV per atom in nine of ten, but about one magnetic run in fifty ended in another state."}, "notes": ["A learned potential took the relaxation's first steps, and DFT finished it. No distortion of lower symmetry was looked for, except any that an order of spins or orbitals brings, so the crystal may be unstable against one.", "The values with spin–orbit coupling rest on a further run, with no atom moved. All the others leave it out. In our tests on six compounds, our DFT code and VASP differed by 0.01 eV per atom on average in the coupling's effect on the formation energy.", "The hull is built from a list of measured and predicted phases of these elements, in the same method. Most of those were relaxed by a learned potential and then loosely by DFT, which in a few left the potential's cell as it was.", "In our tests the cohesive energies of 22 transition metals missed by 0.4 eV per atom on average, and a compound carries its elements' errors in proportion.", "The states at the Fermi level are averaged over about 0.1 eV.", "Our list of phases has no other structure of this formula, so none was compared."], "structure": {"cell": {"a": 11.662, "b": 4.4, "c": 7.624, "beta": 131.36}, "sites": [["Sr", "4i", 0.435, 0, 0.1788], ["Ir", "4i", 0.2001, 0, 0.3082], ["Ga", "4i", 0.1753, 0, 0.6114], ["B", "2a", 0, 0, 0]], "relaxed_in": "r²SCAN", "before_relaxation": {"source": "a calculated one from the Alexandria database", "space_group": "C2/m", "cell": {"a": 11.652, "b": 4.436, "c": 7.668, "beta": 131.05}, "sites": [["Sr", "4i", 0.4351, 0, 0.1772], ["Ir", "4i", 0.2004, 0, 0.308], ["Ga", "4i", 0.172, 0, 0.6098], ["B", "2a", 0, 0, 0]]}}, "values": {"formation_energy_eV_per_atom": -0.667, "energy_above_hull_meV_per_atom": 0, "cohesive_energy_eV_per_atom": 4.91, "band_gap_eV": 0.0, "states_at_fermi_level_per_eV_per_atom": 0.44, "unenhanced_sommerfeld_coefficient_mJ_per_K2_per_mol_of_atoms": 1.03, "density_g_per_cm3": 8.03, "volume_Å3_per_atom": 20.98, "magnetic_order": "none", "formation_energy_with_spin_orbit_eV_per_atom": -0.656, "band_gap_with_spin_orbit_eV": 0.0, "states_at_fermi_level_with_spin_orbit_per_eV_per_atom": 0.44, "dimensions_of_bonding": 3, "is_polar": false, "nearest_neighbours_Å": {"Ir–B": 1.93, "Ir–Ga": 2.48, "Sr–B": 2.94}, "neighbours": {"Sr": "2 B at 2.94 Å (97° apart), 5 Ga (1 at 3.25, 2 at 3.37 and 2 at 3.43 Å) and 6 Ir at 3.37 to 3.66 Å", "Ir": "1 B at 1.93 Å, 3 Ga (2 at 2.48 and 1 at 2.51 Å), 2 Ir at 3.20 Å and 6 Sr at 3.37 to 3.66 Å", "Ga": "3 Ir (2 at 2.48 and 1 at 2.51 Å), 1 Ga at 3.23 Å and 5 Sr (1 at 3.25, 2 at 3.37 and 2 at 3.43 Å)", "B": "2 Ir at 1.93 Å (180° apart) and 4 Sr at 2.94 Å [BIr₂Sr₄ octahedron, uneven bonds, angles 83 to 97°]"}, "shortest_distances_of_other_pairs_Å": {"Sr–Sr": 3.9}, "lowest_mixture_of_other_formulas": [{"formula": "SrIrGa", "space_group": "P4/nmm", "share_of_atoms": 0.429, "formation_energy_eV_per_atom": -0.608, "structure_is_from": "OQMD"}, {"formula": "SrIr2B2", "space_group": "Fddd", "share_of_atoms": 0.357, "formation_energy_eV_per_atom": -0.728, "structure_is_from": "the Materials Project"}, {"formula": "SrGa2", "space_group": "P6/mmm", "share_of_atoms": 0.214, "formation_energy_eV_per_atom": -0.602, "structure_is_from": "the Materials Project"}], "energy_above_that_mixture_meV_per_atom": -17}, "notes_on_the_results": {"notes": ["The formation energy is relative to fcc Sr (ferromagnetic in r²SCAN, unlike the real metal; the moments lower that metal by about 8 meV per Sr atom), fcc Ir, α-Ga and α-rhombohedral B.", "The relaxed crystal is itself among the listed phases, one from Alexandria.", "No moments survive from a start with parallel spins."]}, "run_times": {"relaxation_and_ground_state": ["The learned potential PET-MAD, first guess at the structure, which DFT may not use (7 atoms): 11 s on 4 vCPUs (AMD EPYC).", "Our DFT code, r²SCAN single point, 3 runs (7 atoms): from 10 s (240 k-points, light settings) to 16 s (240 k-points, spin-polarised, light settings) on 4 vCPUs (AMD EPYC), summing to 38 s.", "Our DFT code, r²SCAN single point (7 atoms, 672 k-points): 9 s on 16 vCPUs (AMD EPYC).", "Our DFT code, r²SCAN relaxation (7 atoms, 288 k-points, 6 steps): 16 s on 16 vCPUs (AMD EPYC).", "Our DFT code, r²SCAN single point with band energies (7 atoms, 375 k-points, bands at 404 k-points): 9 s on 16 vCPUs (AMD EPYC).", "Our DFT code, r²SCAN single point with density of states (7 atoms, 144 k-points, 1,152-point k-mesh for the density of states): 22 s on 16 vCPUs (Intel Xeon).", "Our DFT code, r²SCAN+SOC single point with density of states (7 atoms, 144 k-points, 1,152-point k-mesh for the density of states): 28 s on 16 vCPUs (AMD EPYC).", "Together these used 26 vCPU-minutes."]}}